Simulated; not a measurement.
{"formula": "La4PS3", "space_group": "I4/mmm", "property": "plasma frequency and Fermi velocity", "method": {"name": "r²SCAN+rVV10", "program": "The DFT code and BoltzTraP2 26.3.1", "known_error": "In our tests on 28 metals, its plasma frequencies missed the measured ones by 13% in the median and were mostly too high, most of all in the magnets Fe and FeSn, at 1.7 and 2.6 times the measured."}, "notes": ["BoltzTraP2 interpolated the bands from 657 irreducible k-points. The sums over the Fermi surface are at 300 K, without spin–orbit coupling. The plasma frequency is Drude's, unscreened. All electrons are taken to have one mean free path λ, which isn't calculated. Correlations that make electrons heavier are left out."], "values": {"plasma_frequency_eV": 4.93, "rms_fermi_velocity_1e5_m_per_s": 7.4, "resistivity_times_mean_free_path_1e-16_ohm_m2": 15.4, "lowest_plasma_frequency_eV": 4.61, "highest_plasma_frequency_eV": 5.08, "resistivity_times_mean_free_path_along_best_axis_1e-16_ohm_m2": 14.5, "resistivity_times_mean_free_path_along_worst_axis_1e-16_ohm_m2": 17.6}, "structure": {"cell": {"a": 5.912, "c": 11.817}, "sites": [["La", "4c", 0, 0.5, 0], ["La", "4e", 0, 0, 0.2474], ["P", "2a", 0, 0, 0], ["S", "2b", 0, 0, 0.5], ["S", "4d", 0, 0.5, 0.25]], "relaxed_in": "r²SCAN+rVV10", "starting_structure": "a calculated one from the Alexandria database"}, "ground_state": {"method": "r²SCAN+rVV10", "program": "dft", "energy_above_hull_meV_per_atom": 1, "magnetic_order": "none"}, "notes_on_the_results": {"notes": ["The plasma frequency is 5.08 eV in the ab plane and 4.61 along c, with a root mean square of 4.93. On their own k-mesh, these sums have 0.44 states per eV and atom at the Fermi level.", "The resistivity times λ is 14.5 × 10⁻¹⁶ Ω m² in the ab plane and 17.6 along c, with a harmonic mean of 15.4."]}, "run_times": {"this_property": ["r²SCAN+rVV10 single point with band energies (8 atoms, 245 k-points, bands at 46 k-points): 16 s on 4 vCPUs (AMD EPYC).", "r²SCAN+rVV10 single point with band energies, 6 runs (8 atoms, 245 k-points): from 9 s (bands at 105 k-points) to 28 s (bands at 320 k-points) on 16 vCPUs (AMD EPYC), summing to 1.8 min.", "BoltzTraP2, band interpolation and Boltzmann transport, 4 runs (8 atoms): from 6 s (5 bands, 46 irreducible k-points) to 10 s (6 bands, 657 irreducible k-points) on 4 vCPUs (Intel Xeon), summing to 29 s.", "Together these used 31 vCPU-minutes."]}}